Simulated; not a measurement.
{"formula": "Pd7Sn", "space_group": "Fm-3m", "property": "Mössbauer parameters", "of": {"nucleus": "119Sn"}, "method": {"name": "r²SCAN", "program": "dft", "known_error": "In our tests its isomer shifts missed 27 measured ones by 0.12 mm/s on average, and its splittings were typically a quarter off, and too large for tin(II)."}, "notes": ["The parameters are for atoms at rest. Velocities are for the γ ray of 23.87 keV.", "The isomer shift is against CaSnO₃ or SnO₂, from the density at the nucleus by a straight line that is fitted to the measured shifts of 27 sites. How well it ranks similar crystals hasn't been tested.", "The values leave out spin–orbit coupling."], "values": {"sites": {"Sn": {"isomer_shift_mm_per_s": 1.57, "quadrupole_splitting_mm_per_s": 0}}}, "structure": {"cell": {"a": 7.908}, "sites": [["Pd", "4a", 0, 0, 0], ["Pd", "24d", 0, 0.25, 0.25], ["Sn", "4b", 0.5, 0.5, 0.5]], "relaxed_in": "r²SCAN", "starting_structure": "a calculated one from the Alexandria database"}, "ground_state": {"method": "r²SCAN", "program": "dft", "energy_above_hull_meV_per_atom": 10, "magnetic_order": "none"}, "notes_on_the_results": {"notes": ["By Löwdin's projections, Sn's valence shell holds 1.35 s and 2.56 p electrons. These counts move charge from anions to cations, so they compare only between sites with like neighbours, and to about 0.03 electron. In a few test crystals an s electron was worth about +3.6 mm/s of shift, and a p electron −0.4."]}, "run_times": {"this_property": ["r²SCAN single point with electric field gradients, 2 runs (8 atoms): 7 s (12×12×12 k-mesh) and 12 s (15×15×15 k-mesh) on 4 vCPUs (AMD EPYC).", "r²SCAN single point (8 atoms, 9×9×9 k-mesh): 10 s on 4 vCPUs (AMD EPYC).", "Together these used 1.9 vCPU-minutes."]}}